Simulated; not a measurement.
{"formula": "K2PtAs2Se6", "space_group": "P-3", "property": "orbital make-up of the electronic states", "method": {"name": "r²SCAN+rVV10, with Löwdin's projections of the states", "program": "our DFT code", "known_error": "In our tests on 61 crystals, our DFT code and VASP agreed within 0.05 eV on a centre and 1 point on a share nine times in ten, but another choice of orbitals often changes a share by 10 to 60% of itself, and typically moves a centre by 0.1 eV, or by 0.3 for an early metal's d and 0.7 for a metal's p."}, "notes": ["Our DFT code projects the states on free atoms' orbitals, made orthogonal by Löwdin's method, and our own script averages over energy, so counts and shares are approximate.", "A shell's centre is the mean energy of the middle 80% of its filled states, over all its element's atoms, and its marks are the means around their 10% and 90% points. Its count includes its share of the bonds, so a formally empty shell has one too.", "Energies are from the valence-band top, and states are counted down to −12 eV, or −17 for K 3p, As 4s, As 4p and Se 4p. A shell may have gaps between its marks, so its centre is a mean and needn't be a level. Weight in a distant band can pull a mark far out, and the centre too.", "The shares of the highest filled and the lowest empty state are means over any states that are degenerate with them. Those within 0.3 eV can differ, since a flatter band nearby can outweigh that state.", "The rest of the states lies in shells that aren't named, such as most elements' outer s, or in no orbital, as between the atoms. Most metals' empty p shells aren't projected on, so their neighbours' counts and shares take in part of that weight.", "These states are calculated without spin–orbit coupling, which would split Pt 5d and Se 4p."], "caution": "The crystal's structure or ground state is in some doubt; see the notes after the results.", "structure": {"cell": {"a": 6.823, "c": 7.28}, "sites": [["K", "2d", "1/3", "2/3", 0.4119], ["Pt", "1a", 0, 0, 0], ["As", "2d", "1/3", "2/3", 0.9598], ["Se", "6g", 0.0986, 0.3267, 0.7869]], "relaxed_in": "r²SCAN+rVV10", "starting_structure": "a calculated one, made by putting other elements into a structure from the Materials Project or the Crystallography Open Database and relaxing it with the learned potential PET-OMat"}, "values": {"filled_shells": {"K 3p": {"electrons_per_atom": 6.0, "centre_eV": -13.97, "lower_mark_eV": -14.1, "upper_mark_eV": -13.8}, "Pt 5d": {"electrons_per_atom": 8.4, "centre_eV": -4.14, "lower_mark_eV": -5.5, "upper_mark_eV": -1.8}, "As 4s": {"electrons_per_atom": 1.8, "centre_eV": -10.68, "lower_mark_eV": -14.8, "upper_mark_eV": -3.8}, "As 4p": {"electrons_per_atom": 2.9, "centre_eV": null, "lower_mark_eV": null, "upper_mark_eV": -1.6}, "Se 4p": {"electrons_per_atom": 4.5, "centre_eV": -2.72, "lower_mark_eV": -5.9, "upper_mark_eV": -0.7}}, "shares_within_0.3_eV_of_the_valence_band_top_percent": {"Se 4p": 85, "Pt 5d": 5, "As 4s": 5, "As 4p": 3, "the rest": 2}, "shares_within_0.3_eV_of_the_conduction_band_bottom_percent": {"Se 4p": 57, "Pt 5d": 28, "As 4p": 2, "As 4s": 1, "the rest": 12}, "shares_of_the_highest_filled_state_percent": {"Se 4p": 82, "Pt 5d": 8, "As 4s": 6, "As 4p": 2, "the rest": 1}, "shares_of_the_lowest_empty_state_percent": {"Se 4p": 55, "Pt 5d": 29, "As 4s": 1, "As 4p": 1, "the rest": 14}}, "ground_state": {"method": "r²SCAN+rVV10", "program": "our DFT code", "energy_above_hull_meV_per_atom": 20, "magnetic_order": "none"}, "notes_on_the_results": {"notes": ["Part of As 4p lies far down, among the s bands, which pull its lower mark down to −11.0 eV, and can pull its centre too, which comes out at −4.18 eV, so neither is given as a value.", "The highest energy at which K 3p holds most of the states is −13.83 eV, and the next band begins 0.05 eV above that.", "The remaining notes are on the crystal's structure and ground state.", "At its size, the gap in r²SCAN+rVV10 is typically 20 to 40% too narrow, by our tests, and can be under half the real one."]}, "run_times": {"this_property": ["Our DFT code, r²SCAN+rVV10 single point with density of states (11 atoms, 100 k-points, 800-point k-mesh for the density of states): 27 s on 16 vCPUs (Intel Xeon)."]}}